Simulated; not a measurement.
{"formula": "C5H6N4O5", "space_group": "P2_1/c", "property": "electric field gradients and quadrupole couplings", "method": {"name": "r²SCAN+rVV10", "program": "dft", "known_error": "In our tests on 74 crystals, 83 quadrupole couplings of various elements lay typically 10% from the measured ones, and within 25% four times in five, though small ones can be far off."}, "notes": ["The gradients are for atoms at rest. Vzz is the tensor's principal value of largest size. A coupling is the size of eQVzz/h, for the isotope's tabulated quadrupole moment Q (Stone, IAEA, INDC(NDS)-0833, 2021). A site's number counts its element's sites in the structure's order.", "Our tests had no ²H, and no ¹⁴N in a molecule. Where water or a CH₃, NH₃ or NH₄ group turns, a measured coupling is an average, and can be far smaller.", "The remaining notes are on the crystal's structure and ground state.", "In a crystal of molecules, the gap in r²SCAN+rVV10 was typically 35 to 45% narrower than by G₀W₀ in our tests."], "caution": "Some of these results are doubtful; see the notes after them.", "values": {"sites": {"C1": {"Vzz_1e21_V_per_m2": 2.46, "asymmetry": 0.7}, "C2": {"Vzz_1e21_V_per_m2": -3.51, "asymmetry": 0.55}, "C3": {"Vzz_1e21_V_per_m2": -3.45, "asymmetry": 0.88}, "C4": {"Vzz_1e21_V_per_m2": 2.57, "asymmetry": 0.56}, "C5": {"Vzz_1e21_V_per_m2": -3.67, "asymmetry": 0.78}, "H1": {"Vzz_1e21_V_per_m2": 2.82, "asymmetry": 0.05, "isotope": "2H", "quadrupole_coupling_size_MHz": 0.195, "highest_NQR_line_MHz": 0.149}, "H2": {"Vzz_1e21_V_per_m2": 2.79, "asymmetry": 0.07, "isotope": "2H", "quadrupole_coupling_size_MHz": 0.193, "highest_NQR_line_MHz": 0.148}, "H3": {"Vzz_1e21_V_per_m2": 2.25, "asymmetry": 0.3, "isotope": "2H", "quadrupole_coupling_size_MHz": 0.155, "highest_NQR_line_MHz": 0.128}, "H4": {"Vzz_1e21_V_per_m2": 2.3, "asymmetry": 0.18, "isotope": "2H", "quadrupole_coupling_size_MHz": 0.159, "highest_NQR_line_MHz": 0.126}, "H5": {"Vzz_1e21_V_per_m2": 2.72, "asymmetry": 0.08, "isotope": "2H", "quadrupole_coupling_size_MHz": 0.188, "highest_NQR_line_MHz": 0.145}, "H6": {"Vzz_1e21_V_per_m2": 2.57, "asymmetry": 0.06, "isotope": "2H", "quadrupole_coupling_size_MHz": 0.178, "highest_NQR_line_MHz": 0.136}, "O1": {"Vzz_1e21_V_per_m2": -21.2, "asymmetry": 0.92, "isotope": "17O", "quadrupole_coupling_size_MHz": 13.2, "highest_NQR_line_MHz": 3.53}, "O2": {"Vzz_1e21_V_per_m2": -21.1, "asymmetry": 0.92, "isotope": "17O", "quadrupole_coupling_size_MHz": 13.1, "highest_NQR_line_MHz": 3.5}, "O3": {"Vzz_1e21_V_per_m2": 22.0, "asymmetry": 0.49, "isotope": "17O", "quadrupole_coupling_size_MHz": 13.6, "highest_NQR_line_MHz": 3.91}, "O4": {"Vzz_1e21_V_per_m2": 20.8, "asymmetry": 0.95, "isotope": "17O", "quadrupole_coupling_size_MHz": 12.9, "highest_NQR_line_MHz": 3.43}, "O5": {"Vzz_1e21_V_per_m2": 20.8, "asymmetry": 0.97, "isotope": "17O", "quadrupole_coupling_size_MHz": 12.9, "highest_NQR_line_MHz": 3.42}, "N1": {"Vzz_1e21_V_per_m2": 1.35, "asymmetry": 0.85, "Vzz_axis": "towards a neighbouring N", "isotope": "14N", "quadrupole_coupling_size_MHz": 0.666, "highest_NQR_line_MHz": 0.641}, "N2": {"Vzz_1e21_V_per_m2": 9.26, "asymmetry": 1.0, "isotope": "14N", "quadrupole_coupling_size_MHz": 4.57, "highest_NQR_line_MHz": 4.57}, "N3": {"Vzz_1e21_V_per_m2": 2.28, "asymmetry": 0.12, "Vzz_axis": "at 89° to the line to its nearest atom, an H", "isotope": "14N", "quadrupole_coupling_size_MHz": 1.13, "highest_NQR_line_MHz": 0.879}, "N4": {"Vzz_1e21_V_per_m2": 0.64, "asymmetry": 0.22, "Vzz_axis": "towards a neighbouring O", "isotope": "14N", "quadrupole_coupling_size_MHz": 0.316, "highest_NQR_line_MHz": 0.254}}}, "structure": {"cell": {"a": 7.49, "b": 8.679, "c": 11.189, "beta": 96.03}, "sites": [["C", "4e", 0.1749, 0.0183, 0.117], ["C", "4e", 0.2047, 0.1335, 0.0333], ["C", "4e", 0.2185, 0.6313, 0.5911], ["C", "4e", 0.2804, 0.0921, 0.9279], ["C", "4e", 0.3172, 0.5595, 0.4069], ["H", "4e", 0.1172, 0.0417, 0.1994], ["H", "4e", 0.1991, 0.7258, 0.6513], ["H", "4e", 0.2213, 0.1308, 0.4877], ["H", "4e", 0.3083, 0.717, 0.9689], ["H", "4e", 0.3111, 0.1787, 0.8637], ["H", "4e", 0.3734, 0.5985, 0.3267], ["O", "4e", 0.0248, 0.222, 0.7081], ["O", "4e", 0.0936, 0.001, 0.6329], ["O", "4e", 0.3109, 0.527, 0.9275], ["O", "4e", 0.4813, 0.12, 0.3308], ["O", "4e", 0.5049, 0.6289, 0.8203], ["N", "4e", 0.0912, 0.142, 0.6341], ["N", "4e", 0.1654, 0.212, 0.5418], ["N", "4e", 0.2849, 0.6676, 0.4881], ["N", "4e", 0.436, 0.5113, 0.8582]], "relaxed_in": "r²SCAN+rVV10", "starting_structure": "a measured one from the Crystallography Open Database"}, "ground_state": {"method": "r²SCAN+rVV10", "program": "dft", "energy_above_hull_meV_per_atom": 531, "magnetic_order": "none"}, "notes_on_the_results": {"notes": ["By Löwdin's projections, N1's p orbital along the axis of Vzz holds 1.03 electrons, and the two across it 1.08 each on average; N2's p orbital along the axis of Vzz holds 1.03 electrons, and the two across it 1.45 each on average; N3's p orbital along the axis of Vzz holds 1.19 electrons, and the two across it 1.37 each on average. These counts move charge from anions to cations, so they compare only between sites with like neighbours, and to about 0.03 electron. In our tests such counts followed large changes of a gradient, but not always those of about 10%.", "Where the asymmetry is near 1, Vzz's sign and axis say little.", "The remaining notes are on the crystal's structure and ground state.", "Its volume ends 7% smaller than in the measured structure from which it began. The calculation leaves out thermal and zero-point expansion."]}, "run_times": {"this_property": ["r²SCAN+rVV10 single point with electric field gradients (80 atoms, 60 k-points): 44 s on 16 vCPUs (Intel Xeon).", "r²SCAN+rVV10 single point (80 atoms, 60 k-points): 89 s on 16 vCPUs (Intel Xeon).", "Together these used 35 vCPU-minutes."]}}